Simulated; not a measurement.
{"formula": "Cu2CdGeSe2S2", "space_group": "C2", "property": "surface energy and band edges", "of": {"face": "(0 0 1)", "termination": "half a plane of Cd, with Se at 0.67 Å beneath it as cut"}, "method": {"name": "r²SCAN on a slab, with HSE06 for the band edges that are marked so", "program": "dft", "known_error": "In our tests on ten faces, ionisation energies were on average 0.4 eV off in HSE06 and 0.8 in r²SCAN, and up to 1.1 and 1.7 too low (MgO), and seven faces' affinities 0.3 and 0.4 eV off on average, and up to 0.9 and 1.2; the surface energy is untested."}, "notes": ["The cut leaves half of one plane on each side, and a face that ends in a whole plane can have very different values.", "The cut breaks 5.9 Cu–Se (2.44 Å), 2.9 Cd–S (2.56 Å) and 2.9 Cd–Se (2.65 Å) bonds per nm², for the two new faces together.", "The slab is bare and stoichiometric. A learned potential (PET-OMat) chose its cut and starting positions, from which r²SCAN relaxed it, with its middle held. A reconstruction may have been missed.", "The remaining notes are on the crystal's structure and ground state.", "r²SCAN puts Cu's and Ag's filled d levels too high, so such a compound's gap is typically 0.6 to 1.1 eV too narrow, and can close."], "caution": "Some of these results are doubtful; see the notes after them.", "values": {"surface_energy_J_per_m2": 0.52, "ionisation_energy_eV": 4.89, "electron_affinity_eV": 4.45, "ionisation_energy_hse06_eV": 5.4, "electron_affinity_hse06_eV": 4.19, "gap_at_face_eV": 0.44, "tensile_surface_stress_averaged_over_directions_N_per_m": 1.0, "outer_atoms_move_out_from_slab_middle_A": {"Cd": -0.98}}, "structure": {"cell": {"a": 12.092, "b": 5.626, "c": 5.64, "beta": 117.02}, "sites": [["Cu", "4c", 0.2505, 0, 0.2798], ["Cd", "2a", 0, 0.4955, 0], ["Ge", "2b", 0, 0.015, 0.5], ["Se", "4c", 0.1381, 0.7775, 0.8663], ["S", "4c", 0.1313, 0.2344, 0.4021]], "relaxed_in": "r²SCAN", "starting_structure": "a calculated one from the Open Quantum Materials Database", "slab": {"atoms": 64, "thickness_A": 20.1, "surface_cell": {"a": 5.63, "b": 12.09, "gamma": 90.0}}}, "ground_state": {"method": "r²SCAN", "program": "dft", "energy_above_hull_meV_per_atom": 12, "magnetic_order": "none"}, "notes_on_the_results": {"notes": ["Relaxing moves Cd atoms by up to 1.6 Å, so the values are of a face that has rearranged, and may no longer end as it was cut.", "Another cut of this face gives 0.53 J/m², as the mean of its two sides."]}, "run_times": {"this_property": ["The learned potential PET-OMat, first guess at the structure, which DFT may not use (8 atoms): 8 s on 4 vCPUs (Intel Xeon).", "The learned potential PET-OMat, screening and relaxations of candidate slabs, 4 runs (at most 128 atoms): from 52 s (1 face) to 6.2 min (15 faces) on 16 vCPUs, summing to 9.7 min.", "r²SCAN relaxation in a fixed cell, 8 runs (cell with vacuum): from 40 s (24 atoms, 16 k-points, 5 steps) to 3.7 min (64 atoms, 12 k-points, 6 steps) on 16 vCPUs (AMD EPYC), summing to 17 min.", "r²SCAN single point, 21 runs: from 20 s (16 atoms, 105 k-points) to 5.2 min (64 atoms, 54 k-points, cell with vacuum) on 16 vCPUs (AMD EPYC), summing to 33 min.", "r²SCAN single point, 4 runs: from 23 s (8 atoms, 175 k-points) to 34 s (8 atoms, 180 k-points) on 4 vCPUs (AMD EPYC), summing to 2.0 min.", "r²SCAN single point with band energies, 4 runs (cell with vacuum): from 73 s (32 atoms, 25 k-points, bands at 28 k-points) to 4.0 min (72 atoms, 10 k-points, bands at 18 k-points) on 16 vCPUs (AMD EPYC), summing to 12 min.", "r²SCAN single point with band energies (8 atoms, 5×5×5 k-mesh, bands at 1 k-point): 14 s on 4 vCPUs (AMD EPYC).", "HSE06 single point with band energies (8 atoms, 5×5×5 k-mesh, bands at 2 k-points): 43 s on 16 vCPUs (Intel Xeon 6975P-C).", "HSE06 single point, 2 runs (cell with vacuum): 5.0 min (24 atoms, 9 k-points) and 2.3 h (48 atoms, 6 k-points) on 16 vCPUs (AMD EPYC).", "HSE06 single point, 2 runs (48 atoms, 6 k-points, cell with vacuum): 31 to 36 min each on 32 vCPUs (AMD EPYC).", "Together these used 93 vCPU-hours.", "These runs were for 6 cuts of its faces together."]}}